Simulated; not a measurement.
{"formula": "KInSe", "space_group": "Cmcm", "property": "relaxed structure and formation energy", "method": {"name": "r²SCAN+rVV10", "program": "dft"}, "notes": ["A learned potential took the relaxation's first steps, and DFT finished it. No distortion of lower symmetry was looked for, except any that an order of spins or orbitals brings, so the crystal may be unstable against one.", "The hull is built from a list of measured and predicted phases of these elements, in the same method. Most of those were relaxed by a learned potential and then loosely by DFT, which in a few left the potential's cell as it was.", "The formation energy is relative to bcc K, fcc In and trigonal Se.", "Our list of phases has no other structure of this formula, so none was compared."], "caution": "Some of these results are doubtful; see the notes after them.", "values": {"formation_energy_eV_per_atom": -0.976, "energy_above_hull_meV_per_atom": 0, "cohesive_energy_eV_per_atom": 3.07, "band_gap_eV": 0.25, "gap_is_direct": false, "least_direct_gap_eV": 0.33, "density_g_per_cm3": 4.18, "volume_Å3_per_atom": 30.84, "magnetic_order": "none", "dimensions_of_bonding": 3, "is_polar": false, "nearest_neighbours_Å": {"In–Se": 2.74, "K–Se": 3.31}, "neighbours": {"K": "5 Se (1 at 3.31 and 4 at 3.35 Å) [distorted KSe₅ square pyramid]", "In": "2 Se at 2.74 Å and 2 In at 2.87 Å", "Se": "2 In at 2.74 Å (94° apart) and 5 K (1 at 3.31 and 4 at 3.35 Å)"}, "shortest_distances_of_other_pairs_Å": {"K–In": 3.6}, "lowest_mixture_of_other_formulas": [{"formula": "K2In2Se3", "space_group": "C2/m", "share_of_atoms": 0.473, "formation_energy_eV_per_atom": -1.088, "structure_is_by_analogy": true}, {"formula": "K12In2Se9", "space_group": "P2_1/c", "share_of_atoms": 0.333, "formation_energy_eV_per_atom": -1.29, "structure_is_from": "the Materials Project"}, {"formula": "KIn7", "space_group": "P4/mmm", "share_of_atoms": 0.193, "formation_energy_eV_per_atom": -0.149, "structure_is_by_analogy": true}], "energy_above_that_mixture_meV_per_atom": -2}, "structure": {"cell": {"a": 4.001, "b": 17.696, "c": 5.226}, "sites": [["K", "4c", 0, 0.1736, 0.25], ["In", "4c", 0, 0.9662, 0.25], ["Se", "4c", 0, 0.3605, 0.25]], "relaxed_in": "r²SCAN+rVV10", "before_relaxation": {"source": "a guess, made by putting other elements into another crystal's structure, and relaxing or resizing it with learned potentials", "space_group": "Cmcm", "cell": {"a": 4.032, "b": 17.798, "c": 5.27}, "sites": [["K", "4c", 0, 0.1738, 0.25], ["In", "4c", 0, 0.9671, 0.25], ["Se", "4c", 0, 0.3622, 0.25]]}}, "notes_on_the_results": {"notes": ["With a gap as narrow as this crystal's, r²SCAN+rVV10 can put the wrong valley lowest, as it does in Ge.", "The relaxed crystal is itself among the listed phases, one built by analogy with a form of KInTe.", "No moments survive from a start with parallel spins.", "The band gap is indirect, from the zone-boundary point k = (0, 1, 0) to Γ. The least direct gap lies at the zone-boundary point k = (0, 1, 0). Here k is in the reciprocal axes of the conventional cell.", "In r²SCAN+rVV10, a gap as narrow as this crystal's is often half the real one, or less."], "on_the_method": {"known_error": "On compounds with a large volume per atom in our tests, it missed measured formation enthalpies by 0.06 eV per atom and volumes by 1.7% on average. Its competing phases and elements may have used any of our builds. Put on one zero, their energies agreed within 0.13 meV per atom in nine of ten, but about one magnetic run in fifty ended in another state."}}, "run_times": {"relaxation_and_ground_state": ["The learned potential PET-MAD, first guess at the structure, which DFT may not use (6 atoms): 15 s on 4 vCPUs (Intel Xeon).", "r²SCAN+rVV10 single point, 4 runs (6 atoms): from 5 s (72 k-points, spin-polarised, light settings) to 7 s (72 k-points, light settings) on 4 vCPUs, summing to 24 s.", "r²SCAN+rVV10 relaxation (6 atoms, 144 k-points, 7 steps): 7 s on 16 vCPUs (AMD EPYC).", "r²SCAN+rVV10 single point with band energies (6 atoms, 120 k-points, bands at 126 k-points): 11 s on 16 vCPUs (Intel Xeon).", "r²SCAN+rVV10 single point with band energies, 2 runs (6 atoms, 120 k-points): 5 s (bands at 8 k-points) and 5 s (bands at 4 k-points) on 4 vCPUs (AMD EPYC).", "Together these used 8.1 vCPU-minutes."]}}